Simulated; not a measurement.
{"formula": "Ba3Si2B6O16", "space_group": "P-1", "property": "dielectric response", "method": {"name": "r²SCAN perturbation theory, at 0 K", "program": "dft", "known_error": "In our tests against measurements, in r²SCAN, electronic permittivities of main-group and closed-shell compounds were typically 4% too high (65 crystals), and static ones under 20 were 4% off (85, mostly measured at room temperature)."}, "notes": ["The indices and the reflectance, at normal incidence, hold well below the gap and above the vibrations, and the polarisability is by Clausius and Mossotti's relation. A single permittivity is a mean over directions, and the single index and the reflectance follow from the mean electronic permittivity. The principal indices are listed lowest first, and the birefringence is their spread.", "Tensors have x along a and y in the plane of a and b, and a Born tensor is that of the atom at its site's listed position, with a row for each direction of the field. An element's sites are numbered in the structure's order.", "The listed frequencies are harmonic, at Γ and transverse, with each degenerate set given once. Stability away from Γ wasn't calculated.", "The remaining notes are on the crystal's structure and ground state.", "The gap in r²SCAN is typically 20 to 30% too narrow, by our tests."], "structure": {"cell": {"a": 5.032, "b": 7.572, "c": 8.547, "alpha": 77.17, "beta": 77.73, "gamma": 87.36}, "sites": [["Ba", "1a", 0, 0, 0], ["Ba", "2i", 0.1211, 0.5798, 0.7341], ["Si", "2i", 0.2589, 0.1738, 0.5595], ["B", "2i", 0.3167, 0.7597, 0.296], ["B", "2i", 0.469, 0.3047, 0.9755], ["B", "2i", 0.4787, 0.0916, 0.253], ["O", "2i", 0.0287, 0.7267, 0.3888], ["O", "2i", 0.2003, 0.3242, 0.9943], ["O", "2i", 0.2786, 0.972, 0.6724], ["O", "2i", 0.2847, 0.1783, 0.3665], ["O", "2i", 0.3551, 0.6391, 0.1784], ["O", "2i", 0.3655, 0.9451, 0.2048], ["O", "2i", 0.4041, 0.7715, 0.8954], ["O", "2i", 0.4987, 0.7057, 0.4147]], "relaxed_in": "r²SCAN", "starting_structure": "a measured one from the Crystallography Open Database"}, "values": {"static_permittivity": 8.2, "electronic_permittivity": 2.9, "ionic_permittivity": 5.31, "refractive_index": 1.7, "principal_refractive_indices": [1.679, 1.709, 1.717], "birefringence": 0.038, "reflectance_below_the_gap": 0.067, "electronic_polarisability_Å3_per_formula_unit": 28.7, "static_permittivity_tensor": [[8.25, -0.4, -0.28], [-0.4, 7.96, -0.06], [-0.28, -0.06, 8.39]], "electronic_permittivity_tensor": [[2.93, -0.04, 0.01], [-0.04, 2.83, 0], [0.01, 0, 2.93]], "born_charges_e": [{"site": "Ba1", "mean": 2.72, "tensor": [[2.93, -0.02, 0.02], [-0.01, 2.73, 0.18], [0.04, 0.18, 2.51]]}, {"site": "Ba2", "mean": 2.74, "tensor": [[2.62, -0.03, 0.03], [-0.04, 2.86, -0.11], [0.03, -0.09, 2.73]]}, {"site": "Si", "mean": 3.2, "tensor": [[3.37, -0.29, 0.09], [-0.16, 2.89, 0.08], [0.14, 0.09, 3.33]]}, {"site": "B1", "mean": 2.56, "tensor": [[2.79, 0.06, -0.12], [0.12, 2.29, 0.15], [0, 0.14, 2.58]]}, {"site": "B2", "mean": 2.13, "tensor": [[2.76, -0.37, -0.02], [-0.47, 0.97, -0.24], [0.06, -0.3, 2.65]]}, {"site": "B3", "mean": 2.5, "tensor": [[2.24, 0.02, 0.13], [-0.12, 2.57, 0.09], [-0.1, 0.15, 2.68]]}, {"site": "O1", "mean": -1.88, "tensor": [[-2.59, 0.32, 0.53], [0.25, -1.42, -0.1], [0.53, -0.17, -1.64]]}, {"site": "O2", "mean": -1.84, "tensor": [[-2.3, 0.11, 0.14], [0.23, -1.6, 0.05], [0.06, 0.08, -1.62]]}, {"site": "O3", "mean": -1.78, "tensor": [[-1.82, 0.31, -0.31], [0.33, -1.77, 0.36], [-0.31, 0.36, -1.75]]}, {"site": "O4", "mean": -1.82, "tensor": [[-1.52, 0.38, 0.12], [0.43, -1.55, -0.52], [0.18, -0.5, -2.4]]}, {"site": "O5", "mean": -1.77, "tensor": [[-1.56, -0.01, 0.44], [-0.06, -1.54, -0.3], [0.41, -0.33, -2.22]]}, {"site": "O6", "mean": -1.78, "tensor": [[-1.58, -0.44, -0.17], [-0.41, -2.25, 0.11], [-0.2, 0.11, -1.51]]}, {"site": "O7", "mean": -1.79, "tensor": [[-1.64, 0.16, -0.42], [0.17, -1.39, 0.4], [-0.37, 0.41, -2.35]]}, {"site": "O8", "mean": -1.8, "tensor": [[-2.24, -0.21, -0.45], [-0.27, -1.42, -0.04], [-0.45, -0.03, -1.73]]}], "infrared_active_frequencies_cm-1": [82, 96, 106, 117, 127, 137, 153, 167, 212, 261, 285, 308, 331, 362, 386, 419, 442, 462, 520, 546, 573, 598, 620, 668, 697, 785, 822, 857, 866, 908, 922, 928, 993, 1033, 1050, 1075, 1088, 1249, 1384], "permittivity_that_each_adds": [0.1, 0.26, 0.47, 0.81, 0.77, 0.44, 0.32, 0.13, 0.26, 0.11, 0.02, 0.01, 0.01, 0.02, 0.03, 0.04, 0.05, 0.09, 0.03, 0.05, 0.08, 0.04, 0.05, 0.0, 0.01, 0.08, 0.09, 0.07, 0.05, 0.06, 0.2, 0.21, 0.02, 0.07, 0.01, 0.05, 0.09, 0.02, 0.07], "other_optical_frequencies_cm-1": [81, 83, 100, 112, 121, 164, 179, 201, 225, 245, 266, 297, 338, 354, 383, 417, 439, 483, 497, 523, 581, 617, 630, 661, 742, 777, 816, 870, 875, 898, 917, 961, 976, 998, 1045, 1086, 1128, 1232, 1383], "highest_polar_longitudinal_frequency_cm-1": 1448}, "ground_state": {"method": "r²SCAN", "program": "dft", "energy_above_hull_meV_per_atom": 0, "magnetic_order": "none"}, "notes_on_the_results": {"notes": ["Of the 5.31 that the ions add to the mean permittivity, 0.81 comes from the vibration at 117 cm⁻¹ (kinetic energy 48% O and 39% Ba), 0.77 from that at 127 cm⁻¹ (43% O, 40% Ba and 11% Si) and 0.47 from that at 106 cm⁻¹ (61% Ba and 30% O). The lowest vibration that adds 0.1 or more is at 96 cm⁻¹ (87% Ba), and adds 0.26. The polar vibrations' mean frequency, weighted by what each adds and taken over inverse squares, is 150 cm⁻¹. That leaves out those under 96 cm⁻¹, which together add only 0.10.", "The lowest optical vibration's kinetic energy is 58% Ba and 31% O, and the highest one's 72% B and 28% O.", "The structure's symmetry forbids piezoelectricity."]}, "run_times": {"this_property": ["r²SCAN DFPT Γ-point phonons, permittivity and Born charges with their ground state (27 atoms, 36 k-points, further k-points of its own for the field's response): 5 s on one H100 GPU."]}}